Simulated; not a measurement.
{"formula": "Zr3TiAs2", "space_group": "Immm", "property": "relaxed structure and formation energy", "method": {"name": "r²SCAN", "program": "dft", "known_error": "On compounds other than oxides and halides in our tests, it missed measured formation enthalpies by 0.06 eV per atom and volumes by 1.6% on average. Its competing phases and elements may have used any of our builds. Put on one zero, their energies agreed within 0.13 meV per atom in nine of ten, but about one magnetic run in fifty ended in another state."}, "notes": ["A learned potential took the relaxation's first steps, and DFT finished it. No distortion of lower symmetry was looked for, except any that an order of spins or orbitals brings, so the crystal may be unstable against one.", "The hull is built from a list of measured and predicted phases of these elements, in the same method. Most of those were relaxed by a learned potential and then loosely by DFT, which in a few left the potential's cell as it was.", "In our tests the cohesive energies of 22 transition metals missed by 0.4 eV per atom on average, and a compound carries its elements' errors in proportion.", "The states at the Fermi level are averaged over about 0.1 eV.", "A label such as Zr1 counts that element's sites, in the structure's order.", "Our list of phases has no other structure of this formula, so none was compared."], "caution": "Some of these results are doubtful; see the notes after them.", "structure": {"cell": {"a": 3.813, "b": 3.923, "c": 15.06}, "sites": [["Zr", "2a", 0, 0, 0], ["Zr", "4j", 0.5, 0, 0.179], ["Ti", "2c", 0.5, 0.5, 0], ["As", "4j", 0.5, 0, 0.3661]], "relaxed_in": "r²SCAN", "before_relaxation": {"source": "a calculated one from the Alexandria database", "space_group": "Immm", "cell": {"a": 3.821, "b": 3.923, "c": 15.122}, "sites": [["Zr", "2a", 0, 0, 0], ["Zr", "4j", 0.5, 0, 0.1794], ["Ti", "2c", 0.5, 0.5, 0], ["As", "4j", 0.5, 0, 0.3661]]}}, "values": {"formation_energy_eV_per_atom": -1.054, "energy_above_hull_meV_per_atom": 20, "cohesive_energy_eV_per_atom": 5.64, "band_gap_eV": 0.0, "states_at_fermi_level_per_eV_per_atom": 0.39, "unenhanced_sommerfeld_coefficient_mJ_per_K2_per_mol_of_atoms": 0.92, "density_g_per_cm3": 6.95, "volume_Å3_per_atom": 18.78, "magnetic_order": "antiferromagnetic", "kind_of_order_is_decided_in_this_method": true, "net_moment_μB_per_formula_unit": 0.0, "dimensions_of_bonding": 3, "is_polar": false, "nearest_neighbours_Å": {"Zr–Ti": 2.74, "Ti–As": 2.77, "Zr–As": 2.81}, "neighbours": {"Zr1": "4 Ti at 2.74 Å, 4 As at 2.81 Å and 4 Zr at 3.30 Å", "Zr2": "5 As at 2.82 Å, 6 Zr (2 at 3.30 and 4 at 3.47 Å) and 2 Ti at 3.33 Å", "Ti": "8 Zr (4 at 2.74 and 4 at 3.33 Å) and 4 As at 2.77 Å", "As": "2 Ti at 2.77 Å and 7 Zr (2 at 2.81 and 5 at 2.82 Å)"}, "shortest_distances_of_other_pairs_Å": {"Ti–Ti": 3.81}, "lowest_mixture_of_other_formulas": [{"formula": "ZrTiAs", "space_group": "I4/mmm", "share_of_atoms": 0.5, "formation_energy_eV_per_atom": -1.1, "structure_is_from": "the Materials Project"}, {"formula": "Zr7As4", "space_group": "C2/m", "share_of_atoms": 0.367, "formation_energy_eV_per_atom": -1.126, "structure_is_from": "the Materials Project"}, {"formula": "Zr3As", "space_group": "P4_2/n", "share_of_atoms": 0.133, "formation_energy_eV_per_atom": -0.834, "structure_is_from": "the Materials Project"}], "energy_above_that_mixture_meV_per_atom": 20}, "notes_on_the_results": {"notes": ["Through its 4 As, Zr1 shares edges with 6 Zr and 4 Ti, and corners with 12 Zr (Zr–As–Zr 131 to 136°). Through its 5 As, Zr2 shares edges with 10 Zr and 2 Ti, and corners with 10 Zr (Zr–As–Zr 131 to 152°) and 6 Ti. Through its 4 As, Ti shares edges with 8 Zr and 2 Ti, and corners with 12 Zr.", "The formation energy is relative to ω-Zr (lower in r²SCAN than its usual form), ω-Ti (lower in r²SCAN than its usual form) and black As (not its usual form).", "Only some starts reach its moments, and DFT often gives such a metal moments that the real one lacks, so this one's may not be real."]}, "run_times": {"relaxation_and_ground_state": ["The learned potential PET-MAD, first guess at the structure, which DFT may not use (6 atoms): 12 s on 4 vCPUs (AMD EPYC).", "r²SCAN single point, 11 runs: from 8 s (6 atoms, 320 k-points, light settings) to 24 s (12 atoms, 160 k-points, spin-polarised, light settings) on 4 vCPUs (AMD EPYC), summing to 2.3 min.", "r²SCAN single point, 4 runs (12 atoms, spin-polarised): from 12 s (200 k-points, light settings) to 30 s (400 k-points) on 16 vCPUs (AMD EPYC), summing to 68 s.", "r²SCAN relaxation, 2 runs (6 atoms, 384 k-points): 23 s (6 steps) and 25 s (5 steps) on 4 vCPUs (AMD EPYC).", "r²SCAN relaxation (12 atoms, 160 k-points, spin-polarised, 5 steps): 27 s on 16 vCPUs (AMD EPYC).", "r²SCAN single point with band energies (12 atoms, 400 k-points, bands at 282 k-points, spin-polarised): 54 s on 16 vCPUs (AMD EPYC).", "Together these used 53 vCPU-minutes."]}}